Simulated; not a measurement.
{"step": "MoO(OH)Cl2* → MoO2Cl2* + H*", "face": "β-Mo₂N(001)", "about": "Part of a network of reactions for the thermal atomic layer deposition of Mo2N on itself. The slab was cut from the crystal at rev-vdW-DF2's lattice (a = 4.244, c = 7.987 Å), and is 10.3 Å thick, with its lowest 67% of atoms held and Mo and N outermost. In rev-vdW-DF2 it had the lowest surface energy of 12 endings with the film's own formula, of 8 low-index faces that aren't polar, each in its smallest cell. In rev-vdW-DF2's tests of this slab with Cl, CO and an adatom, a finer k-mesh than the energies' moved an energy of adsorption by up to 0.03 eV (1.3%), a wider cell (where the site was the same) by 0.01 eV (0.4%), and more held layers by 0.01 eV (0.6%), where the percentages are of those energies' mean size. In rev-vdW-DF2 3.5% of the bulk crystal's phonon modes are imaginary, down to 125i cm⁻¹, so it may distort, though this slab didn't. By that functional's static energies this ending would take up more N wherever the film is stable, so a lone fragment here binds to a face that would probably be partly covered. Vibrations are taken on a rigid slab, so by the reduced mass the stretch of a bond to one of its N, other than H's, can be a quarter or more too low. The film is taken to be this form of the crystal, though it may grow in another, or be amorphous.", "method": "Plane-wave PAW DFT in our DFT code. rev-vdW-DF2 made the structures and vibrations, from starts that learned potentials proposed, and r²SCAN+rVV10, optB88-vdW and RPBE are single points on those structures. optB88-vdW is close kin to rev-vdW-DF2, so their agreement shows little, and RPBE has no dispersion, so it binds large fragments too weakly. A star marks what is adsorbed. Each fragment is alone in its cell on a clean face, where a film that grows is crowded and rough. Energies are electronic, with no zero-point energy unless they say so. The slab is Mo72N36, with its lowest 72 atoms held, in a cell of 1.08 nm² by 25 Å, with a dipole correction. Its k-mesh is 2×2 shifted for structures and 3×3 shifted for energies, which are extrapolated from a Gaussian smearing of 0.2 eV. Each energy had a search for lower electronic states. rev-vdW-DF2's also tested for a magnet, and the other methods have spin only where it found one. Wavenumbers are with the slab held still, so by the reduced mass the stretch of a bond to one of its atoms is too low, by up to about half where that atom is much the lighter. Reactants and products are each at their lowest found, and apart, from runs that aren't among those timed here. For a metal complex that any cycle doses, a whole silane, H2, O2, O3 and N2O, that is only among the forms in which it lands from the gas. Atoms count as bonded within 1.22 times the sum of their covalent radii plus 0.1 Å, and hollows of different stacking aren't told apart.", "search": "The learned potential PET-MAD began 18 scans and 40 guesses with the bonds half made, and refined the lowest, which it also tried at 24 other places. Another learned potential climbed from 32 copies of the lowest tops. DFT tried 2 of the lowest paths, and a lower one may exist. Moves between sites and conformers are taken to be faster than the step. One calculator jumped between all these structures, which is the likely cause of any warning on its trajectory's energy.", "known_errors": ["Against 15 barriers of small molecules on Ru, Rh, Ir and NiAl, derived from measurements (three are those of functionals that match molecular beams, one of them RPBE), the mean absolute error was 0.41 eV (46% of the mean size) in rev-vdW-DF2, 0.50 (55%) in r²SCAN+rVV10, 0.35 (39%) in optB88-vdW and 0.16 (18%) in RPBE. On average rev-vdW-DF2 put the 7 from the gas 0.56 eV (77%) too low, the 5 splittings on the surface 0.29 eV (31%) too low and the 3 recombinations 0.28 eV (22%) too high. In rev-vdW-DF2, 29 differences between them of over 0.2 eV (0.87 on average) were 58% off, and 86% had the right sign. So rev-vdW-DF2 missed our pass mark (0.2 eV and 25%, with differences under 50% off and 85% right in sign). RPBE met it. Trends between faces are barely tested. No measured case had a halogen, a precursor or a large ligand, or was on Mo or a silicide.", "In all 26 whole reactions that were checked against tabulated enthalpies (of metal halides, carbonyls and RuO₄), all four methods put the way from the gaseous precursor to the film too far uphill, by a mean 1.6 to 1.9 eV a molecule (47% to 57% of the mean size). Their spread doesn't show this error, and how it's shared among the steps is unknown.", "A random 162 steps were searched again on PET-MAD alone, about three times as hard and from another seed. In rev-vdW-DF2 its top was over 0.1 eV lower (about 14% of a typical barrier) in 24, and that much higher in 11. Only 10 of the lower ones were converged saddles that lead to the products, and those were at most 0.5 eV lower.", "As a test of the program alone, VASP made r²SCAN+rVV10 single points on the same structures for 1099 steps of smaller fragments without spin. Its barriers differed from our DFT code's by a mean 0.004 eV (0.6% of their mean size), and by at most 0.03."], "outcome": "The top is a saddle that was converged on DFT's forces, with a negative curvature along its mode. DFT relaxations from its two sides gave the structures before and after it. Those could stop at 0.05 eV/Å, so either may be a shelf and no true minimum.", "top_above_the_reactants_eV": {"rev-vdW-DF2": 1.03, "r²SCAN+rVV10": 1.07, "optB88-vdW": 1.07, "RPBE": 1.05, "range": "0.04 eV, 4% of their mean size (0.04 eV without RPBE)"}, "reaction_energy_eV": {"rev-vdW-DF2": -0.61, "r²SCAN+rVV10": -0.59, "optB88-vdW": -0.58, "RPBE": -0.57, "range": "0.04 eV, 7% of their mean size (0.03 eV without RPBE)", "signs": "agree"}, "rates": {"about": "By transition-state theory, at kT/h over the highest in free energy of the top and the two sides, with no tunnelling, diffusion or count of equivalent paths. Where two fragments meet, a constant is per site, and is to be multiplied by both coverages. The adsorbate's atoms vibrate harmonically on a rigid slab, with imaginary modes and those under 50 cm⁻¹ raised to that, which understates the entropy of what is loosely bound.", "°C": [200, 300, 400], "forward": {"rev-vdW-DF2_zero_point_change_to_the_top_eV": -0.14, "rev-vdW-DF2_prefactor_over_the_top_at_300_°C_per_s": "3.7e+12", "log10_rate_constant_per_s": {"rev-vdW-DF2": [3.1, 4.7, 5.9], "r²SCAN+rVV10": [2.7, 4.4, 5.6], "optB88-vdW": [2.6, 4.3, 5.6], "RPBE": [2.8, 4.5, 5.7], "range": [0.5, 0.4, 0.3], "range_without_RPBE": [0.5, 0.4, 0.3]}}, "backward": {"rev-vdW-DF2_zero_point_change_to_the_top_eV": 0.03, "rev-vdW-DF2_prefactor_over_the_top_at_300_°C_per_s": "5.6e+12", "log10_rate_constant_per_s": {"rev-vdW-DF2": [-5.1, -1.9, 0.2], "r²SCAN+rVV10": [-5.3, -2.1, 0.1], "optB88-vdW": [-5.2, -2.0, 0.2], "RPBE": [-4.9, -1.8, 0.3], "range": [0.4, 0.3, 0.2], "range_without_RPBE": [0.2, 0.2, 0.1]}}}, "in_rev-vdW-DF2": {"apart": {"MoO(OH)Cl2*": "Mo to 4 Mo; Cl to 1 Mo (×2); O to 1 Mo (×2)", "MoO2Cl2*": "Mo to 4 Mo; Cl to 1 Mo (×2); O to 1 Mo (×2)", "H*": "H to 4 Mo"}, "along_the_path": {"before": {"eV_against_the_top_on_the_structures_mesh": -1.01, "parting_O4–H5_Å": 0.98, "bonded": "Mo to 4 Mo; Cl to 1 Mo (×2); O to 1 Mo (×2)"}, "top": {"eV_against_the_top_on_the_structures_mesh": 0.0, "parting_O4–H5_Å": 1.31, "bonded": "Mo to 4 Mo; Cl to 1 Mo (×2); O to 1 Mo (×2); H to 1 Mo and 1 N"}, "after": {"eV_against_the_top_on_the_structures_mesh": -0.6, "parting_O4–H5_Å": 2.29, "bonded": "Mo to 4 Mo; Cl to 1 Mo (×2); O to 1 Mo (×2); H to 1 N"}}, "at_the_top": {"bonds_to_the_slab_Å": {"Mo1–Mo(s)": [2.73, 2.79, 2.86, 2.94], "Cl2–Mo(s)": [2.48], "Cl3–Mo(s)": [2.46], "O4–Mo(s)": [2.07], "H5–N(s)": [1.28], "H5–Mo(s)": [2.15], "O6–Mo(s)": [2.01]}, "own_bonds_Å": {"Mo1–Cl2": 2.52, "Mo1–Cl3": 2.49, "Mo1–O4": 1.94, "Mo1–O6": 1.82}, "bader_charge_e": -1.23, "bader_charges_e": {"Mo1": 1.4, "Cl2": -0.58, "Cl3": -0.57, "O4": -1.05, "H5": 0.51, "O6": -0.92}, "work_function_eV": {"clean": 4.15, "with_it": 4.63}, "d_band_centre_of_the_bonded_atoms_when_clean_eV": -0.3, "largest_move_of_a_slab_atom_Å": 0.19, "wavenumbers_cm-1": "1467i 100 103 137 165 179 198 209 256 283 289 346 418 456 634 700 1075 1353", "structure_Å": "Mo1 0.00 0.00 1.70; Cl2 -1.60 -1.88 2.22; Cl3 1.68 -1.77 2.24; O4 -1.62 1.06 1.80; H5 -2.58 0.39 1.20; O6 1.32 1.25 1.78; Mo(s) 1.50 1.35 -0.22; Mo(s) -1.50 -1.61 -0.25; Mo(s) 1.44 -1.57 -0.21; Mo(s) -1.33 1.43 -0.22; N(s) -3.10 -0.08 0.13"}}, "run_times": ["a search for a fragment's poses with the learned potential PET-MAD (114 atoms): 1,601 s on 16 vCPUs (AMD EPYC).", "a search for a step's saddles with the learned potential PET-MAD (114 atoms): 814 s on 16 vCPUs (AMD EPYC).", "rev-vdW-DF2 search for a saddle and its ends in our DFT code, with the learned potential PET-MAD choosing the steps (114 atoms): 972 s on 16 vCPUs (AMD EPYC).", "rev-vdW-DF2 relaxation of a slab in our DFT code (108 atoms): 56 s on 16 vCPUs (AMD EPYC).", "rev-vdW-DF2 single point on a slab in our DFT code, with a search for lower electronic states, 3 runs (108 to 114 atoms): 35 to 1,570 s each on 16 vCPUs (AMD EPYC, Intel Xeon).", "r²SCAN+rVV10 single point on a slab in our DFT code, with a search for lower electronic states, 2 runs (108 to 114 atoms): 224 to 332 s each on 16 vCPUs (AMD EPYC, Intel Xeon).", "optB88-vdW single point on a slab in our DFT code, with a search for lower electronic states, 2 runs (108 to 114 atoms): 98 to 247 s each on 16 vCPUs (AMD EPYC, Intel Xeon).", "RPBE single point on a slab in our DFT code, with a search for lower electronic states, 2 runs (108 to 114 atoms): 61 to 180 s each on 16 vCPUs (AMD EPYC, Intel Xeon).", "searches for saddles and their ends with a learned potential, and not DFT (114 atoms): 25 s on one shared H100.", "rev-vdW-DF2 force constants of an adsorbate by finite differences in our DFT code (114 atoms): 1,994 s on 16 vCPUs (Intel Xeon)."]}